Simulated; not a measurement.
{"material": "amorphous Hf₀.₈Al₀.₂O₁.₉ on GaSb", "family": "amorphous insulators on silicon, germanium and other cubic channels", "design": {"channel": "GaSb", "host": "Hf", "guest": "Al", "share": 0.2, "nitrogen": 0}, "what": "one periodic stack of amorphous Hf₀.₈Al₀.₂O₁.₉ and GaSb(001), with two interfaces", "formula": "Al10Ga48Hf40O107Sb40", "method": "A stack is periodic, with two abrupt interfaces on GaSb(001), and has no native oxide, interlayer, hydrogen or fixed charge. Both of the channel's faces end in Ga. The insulator has just enough extra anions to take the electrons of the faces' cut bonds. The insulator was melted and quenched between the faces by the learned potential PET-MAD, with every mass set to 25 u, under restraints that keep the channel whole, its back bonds free of anions, the anions apart and the film unpolarised. Then r²SCAN relaxed it for up to about eight steps at one k-point, with the channel's inner planes held, and lined up the two sides by the potentials at their atoms. The insulator's edges are medians over 6 cells of the glass alone, which PET-MAD quenched and r²SCAN relaxed. They are from PBE0 with 1/ε∞ of exact exchange, in one snapshot of PET-MAD's zero-point and 300 K vibrations. The channel's edges are HSE06's at r²SCAN's lattice, with the valence edge raised as spin–orbit coupling raises r²SCAN's. The code is our DFT code, but for the channel's lattice and spin–orbit shift and the glass's ε∞, which are VASP's.", "check_against_measurements": {"summary": "This method failed its check, against internal photoemission from one group on 12 channels and photoemission from seven groups on silicon. Between channels, a change in the insulator's conduction edge over the channel's valence edge was 0.68 eV off (root mean square), where 0.5 was allowed and predicting no change gives 0.70. A change of insulator was 0.69 eV off for electrons, against 0.64, and 0.87 for holes, against 0.92. Without silica, both were about twice as far off as predicting no change. Against internal photoemission, the conduction edges of insulators other than silica lay 0.5 eV too low on silicon, on average, and 0.5 eV too high on germanium. Barriers for holes were 0.7 eV too high on average, and Al₂O₃'s and HfO₂'s on silicon 0.9 to 2.3 eV too high. Nine of the alloy channels weren't compared, SiGe among them. The channel's gap, which the barrier for electrons subtracts, is unchecked, as are the density, the permittivity and the bonds.", "properties": {}}, "caveats": ["The potential feels no long-range field, and it sets where the ions near the interface end up, and so the interface's dipole. Melting eight pairs again in r²SCAN moved their mean barriers by up to 0.7 eV, and the standard errors leave that out.", "A stack has a gap if r²SCAN gives it over 0.3 eV at its one k-point. The others are averaged in, and the mean is unsound if they are the majority.", "By our own rule, a cell is partly crystallised if its cations' strongest Bragg peak is over half a perfect crystal's. Glassy ones have 0.15 to 0.4 of it, and some lie between.", "The hybrid's gaps of these glasses can miss those of real films by about 2 eV either way. Silica's is 9.9 eV against a measured 8.9 (Afanas'ev and Stesmans, 2000)."], "this_stack": {"electron_barrier_ev": 2.485, "hole_barrier_ev": 3.389, "r2scan_gap_at_one_k_point_ev": 1.104}, "mean_of_all_stacks": {"electron_barrier_ev": 2.382, "hole_barrier_ev": 3.492, "percent_with_a_gap": 100.0}, "partly_crystallised": false, "strongest_bragg_peak_of_the_cations": 0.197, "mean_atom_of_the_channel_faces": {"bonds_to_insulator_anions": 1.938, "bonds_to_insulator_cations": 0.062, "bonds_along_the_face": 0.0, "share_with_under_four_bonds": 0.062}, "largest_force_left_ev_angstrom": 0.067, "quench_ps": 13.8, "structure_from_learned_potential": {"lattice_angstrom": [[12.272, 0.0, 0.0], [0.0, 12.272, 0.0], [0.0, 0.0, 31.114]], "sites_fractional": [["Ga", 0.9463, 0.9678, 0.5002], ["Ga", 0.2889, 0.2698, 0.4981], ["Ga", 0.9805, 0.4529, 0.4931], ["Ga", 0.2745, 0.789, 0.4987], ["Ga", 0.4713, 0.9604, 0.478], ["Ga", 0.7537, 0.2757, 0.4869], ["Ga", 0.5536, 0.5573, 0.4904], ["Ga", 0.771, 0.7493, 0.4921], ["Sb", 0.1392, 0.3698, 0.4445], ["Sb", 0.3769, 0.1287, 0.4437], ["Sb", 0.1182, 0.8824, 0.4505], ["Sb", 0.3777, 0.6371, 0.4492], ["Sb", 0.6245, 0.3918, 0.439], ["Sb", 0.8709, 0.1248, 0.447], ["Sb", 0.6389, 0.8689, 0.4419], ["Sb", 0.8916, 0.617, 0.4453], ["Ga", 0.0047, 0.2475, 0.3963], ["Ga", 0.2432, 0.0002, 0.3965], ["Ga", 0.0072, 0.753, 0.3966], ["Ga", 0.2559, 0.5051, 0.3964], ["Ga", 0.5022, 0.2537, 0.394], ["Ga", 0.7527, 0.0046, 0.394], ["Ga", 0.5004, 0.7493, 0.3947], ["Ga", 0.7584, 0.5078, 0.3931], ["Sb", 0.125, 0.125, 0.3451], ["Sb", 0.375, 0.375, 0.3451], ["Sb", 0.125, 0.625, 0.3451], ["Sb", 0.375, 0.875, 0.3451], ["Sb", 0.625, 0.125, 0.3451], ["Sb", 0.875, 0.375, 0.3451], ["Sb", 0.625, 0.625, 0.3451], ["Sb", 0.875, 0.875, 0.3451], ["Ga", 0.0, 0.0, 0.2958], ["Ga", 0.25, 0.25, 0.2958], ["Ga", 0.0, 0.5, 0.2958], ["Ga", 0.25, 0.75, 0.2958], ["Ga", 0.5, 0.0, 0.2958], ["Ga", 0.75, 0.25, 0.2958], ["Ga", 0.5, 0.5, 0.2958], ["Ga", 0.75, 0.75, 0.2958], ["Sb", 0.125, 0.375, 0.2465], ["Sb", 0.375, 0.125, 0.2465], ["Sb", 0.125, 0.875, 0.2465], ["Sb", 0.375, 0.625, 0.2465], ["Sb", 0.625, 0.375, 0.2465], ["Sb", 0.875, 0.125, 0.2465], ["Sb", 0.625, 0.875, 0.2465], ["Sb", 0.875, 0.625, 0.2465], ["Ga", 0.0, 0.25, 0.1972], ["Ga", 0.25, 0.0, 0.1972], ["Ga", 0.0, 0.75, 0.1972], ["Ga", 0.25, 0.5, 0.1972], ["Ga", 0.5, 0.25, 0.1972], ["Ga", 0.75, 0.0, 0.1972], ["Ga", 0.5, 0.75, 0.1972], ["Ga", 0.75, 0.5, 0.1972], ["Sb", 0.125, 0.125, 0.1479], ["Sb", 0.375, 0.375, 0.1479], ["Sb", 0.125, 0.625, 0.1479], ["Sb", 0.375, 0.875, 0.1479], ["Sb", 0.625, 0.125, 0.1479], ["Sb", 0.875, 0.375, 0.1479], ["Sb", 0.625, 0.625, 0.1479], ["Sb", 0.875, 0.875, 0.1479], ["Ga", 0.0003, 0.9958, 0.0996], ["Ga", 0.2509, 0.2481, 0.0967], ["Ga", 0.0025, 0.4965, 0.0987], ["Ga", 0.2472, 0.752, 0.0983], ["Ga", 0.4966, 0.0004, 0.0963], ["Ga", 0.7535, 0.2467, 0.1018], ["Ga", 0.4935, 0.506, 0.0999], ["Ga", 0.7482, 0.7521, 0.0949], ["Sb", 0.1236, 0.3719, 0.0467], ["Sb", 0.3694, 0.1215, 0.0452], ["Sb", 0.115, 0.8677, 0.0489], ["Sb", 0.3718, 0.6285, 0.0487], ["Sb", 0.6247, 0.375, 0.0592], ["Sb", 0.8769, 0.1233, 0.0526], ["Sb", 0.621, 0.882, 0.0427], ["Sb", 0.8707, 0.608, 0.0491], ["Ga", 0.9864, 0.2527, 0.9994], ["Ga", 0.2573, 0.9697, 0.0003], ["Ga", 0.0067, 0.7194, 0.0021], ["Ga", 0.2246, 0.5251, 0.0005], ["Ga", 0.5072, 0.2592, 0.0074], ["Ga", 0.7071, 0.064, 0.0039], ["Ga", 0.5257, 0.7171, 0.9998], ["Ga", 0.7777, 0.4414, 0.0062], ["O", 0.9377, 0.5921, 0.8904], ["Hf", 0.8561, 0.0287, 0.9021], ["Hf", 0.9368, 0.1149, 0.6099], ["O", 0.4836, 0.2831, 0.6167], ["O", 0.2016, 0.9966, 0.946], ["O", 0.2601, 0.3618, 0.6125], ["O", 0.7039, 0.9787, 0.7152], ["Hf", 0.1204, 0.8919, 0.8861], ["O", 0.9679, 0.2387, 0.5659], ["Hf", 0.1014, 0.3267, 0.5837], ["O", 0.713, 0.5043, 0.7508], ["O", 0.0525, 0.4183, 0.9142], ["O", 0.5573, 0.3816, 0.7908], ["Al", 0.6383, 0.5532, 0.9443], ["Hf", 0.1052, 0.5631, 0.9167], ["O", 0.8414, 0.3337, 0.7789], ["Al", 0.7232, 0.7225, 0.6435], ["O", 0.0028, 0.7559, 0.7642], ["O", 0.6747, 0.2019, 0.6997], ["Hf", 0.0137, 0.6789, 0.8218], ["O", 0.0, 0.9647, 0.6309], ["O", 0.787, 0.0532, 0.8445], ["Hf", 0.1857, 0.201, 0.6817], ["Al", 0.3398, 0.2552, 0.5849], ["O", 0.9933, 0.9561, 0.7175], ["Hf", 0.4226, 0.2571, 0.8025], ["O", 0.3855, 0.8898, 0.7945], ["Hf", 0.4767, 0.6845, 0.6609], ["Hf", 0.9699, 0.5947, 0.6188], ["O", 0.6172, 0.6001, 0.9956], ["Hf", 0.1622, 0.1308, 0.9123], ["O", 0.783, 0.8835, 0.8921], ["O", 0.1861, 0.7724, 0.9216], ["O", 0.6289, 0.1923, 0.9814], ["O", 0.6966, 0.6621, 0.9129], ["O", 0.0086, 0.7496, 0.5983], ["O", 0.1445, 0.5965, 0.7812], ["Hf", 0.3605, 0.3752, 0.918], ["O", 0.9832, 0.6389, 0.6838], ["O", 0.8107, 0.8273, 0.667], ["O", 0.2043, 0.3643, 0.6935], ["Al", 0.2375, 0.8974, 0.7849], ["O", 0.931, 0.5394, 0.8087], ["Al", 0.9632, 0.408, 0.7836], ["O", 0.9924, 0.4676, 0.7332], ["O", 0.8073, 0.7252, 0.8337], ["O", 0.9912, 0.7964, 0.8674], ["O", 0.9761, 0.42, 0.6216], ["O", 0.2724, 0.2233, 0.795], ["O", 0.3345, 0.654, 0.6279], ["O", 0.8242, 0.9088, 0.7794], ["O", 0.804, 0.5953, 0.6504], ["Hf", 0.3429, 0.8094, 0.9289], ["Hf", 0.8547, 0.537, 0.7083], ["Hf", 0.8743, 0.8337, 0.7293], ["O", 0.6694, 0.6481, 0.5149], ["O", 0.0819, 0.199, 0.6321], ["O", 0.137, 0.8035, 0.6723], ["O", 0.213, 0.2441, 0.548], ["Hf", 0.2026, 0.7482, 0.6082], ["O", 0.916, 0.3561, 0.8533], ["O", 0.6996, 0.414, 0.5925], ["Hf", 0.5039, 0.2238, 0.678], ["O", 0.9247, 0.7616, 0.9564], ["Hf", 0.7149, 0.6308, 0.794], ["O", 0.0426, 0.2149, 0.9464], ["O", 0.5725, 0.8447, 0.8625], ["O", 0.3502, 0.1783, 0.6818], ["Hf", 0.2637, 0.5015, 0.6505], ["O", 0.5259, 0.053, 0.6583], ["O", 0.6316, 0.7743, 0.784], ["O", 0.9517, 0.1331, 0.7887], ["O", 0.8606, 0.8476, 0.5221], ["O", 0.0548, 0.4417, 0.5435], ["Hf", 0.69, 0.3415, 0.7464], ["O", 0.4305, 0.3598, 0.8587], ["O", 0.2575, 0.4982, 0.94], ["Hf", 0.6702, 0.9592, 0.6551], ["O", 0.3025, 0.8778, 0.6169], ["Al", 0.9733, 0.0972, 0.7322], ["O", 0.3546, 0.8607, 0.9882], ["O", 0.1396, 0.583, 0.6206], ["O", 0.7958, 0.3763, 0.6952], ["O", 0.4559, 0.1283, 0.8375], ["O", 0.4952, 0.1742, 0.7479], ["O", 0.5475, 0.6429, 0.7202], ["O", 0.3873, 0.8811, 0.5112], ["Hf", 0.8583, 0.3692, 0.5792], ["O", 0.8099, 0.6799, 0.7405], ["O", 0.5456, 0.3687, 0.7084], ["O", 0.0958, 0.1749, 0.7323], ["O", 0.4113, 0.3016, 0.5369], ["O", 0.6003, 0.9831, 0.8012], ["O", 0.3367, 0.1166, 0.5989], ["O", 0.8562, 0.3187, 0.9808], ["Hf", 0.7364, 0.2613, 0.9365], ["Hf", 0.839, 0.2094, 0.8248], ["Hf", 0.1315, 0.153, 0.8035], ["O", 0.7151, 0.433, 0.9501], ["Hf", 0.4785, 0.7683, 0.7563], ["O", 0.8649, 0.2041, 0.896], ["O", 0.5341, 0.5201, 0.9058], ["O", 0.6654, 0.2452, 0.5332], ["Hf", 0.1802, 0.439, 0.7503], ["O", 0.8594, 0.543, 0.5705], ["O", 0.1471, 0.6154, 0.858], ["Hf", 0.4632, 0.9692, 0.8423], ["O", 0.2762, 0.2429, 0.9184], ["O", 0.2025, 0.028, 0.6737], ["Hf", 0.2676, 0.6788, 0.8154], ["O", 0.3414, 0.4221, 0.7657], ["O", 0.4549, 0.3454, 0.9648], ["O", 0.771, 0.0835, 0.9506], ["O", 0.238, 0.7756, 0.7553], ["O", 0.5688, 0.5946, 0.8264], ["Al", 0.802, 0.2436, 0.6744], ["O", 0.604, 0.8136, 0.6501], ["O", 0.1033, 0.6109, 0.9803], ["O", 0.7014, 0.1991, 0.7875], ["O", 0.186, 0.8204, 0.8304], ["O", 0.0757, 0.2108, 0.8634], ["O", 0.7392, 0.5023, 0.8447], ["Hf", 0.6299, 0.0846, 0.7537], ["O", 0.1711, 0.0137, 0.7749], ["Hf", 0.8905, 0.8662, 0.5912], ["O", 0.9509, 0.0093, 0.5569], ["O", 0.213, 0.7394, 0.5469], ["O", 0.2057, 0.5664, 0.7053], ["O", 0.7692, 0.7438, 0.5895], ["O", 0.8147, 0.2347, 0.6191], ["Hf", 0.7236, 0.8869, 0.8274], ["O", 0.396, 0.6373, 0.7772], ["Hf", 0.1171, 0.6949, 0.7206], ["O", 0.8533, 0.3748, 0.5113], ["Hf", 0.8461, 0.7345, 0.9034], ["Al", 0.0887, 0.9388, 0.6734], ["O", 0.3744, 0.9328, 0.8926], ["O", 0.43, 0.8116, 0.6994], ["O", 0.4112, 0.5237, 0.681], ["Al", 0.8748, 0.4908, 0.8579], ["O", 0.01, 0.0012, 0.9087], ["O", 0.7886, 0.0003, 0.6137], ["Hf", 0.5356, 0.6886, 0.879], ["Hf", 0.3514, 0.0127, 0.6434], ["Al", 0.9952, 0.2935, 0.8973], ["O", 0.5546, 0.4973, 0.5453], ["O", 0.484, 0.7261, 0.9413], ["Hf", 0.5656, 0.3396, 0.5636], ["O", 0.1813, 0.0362, 0.8585], ["O", 0.8978, 0.1456, 0.6884], ["O", 0.0913, 0.3474, 0.7907], ["O", 0.605, 0.6264, 0.6255], ["Hf", 0.4726, 0.4969, 0.7401], ["Hf", 0.5899, 0.4299, 0.8539], ["O", 0.3741, 0.7008, 0.8673], ["O", 0.6677, 0.301, 0.8809], ["Hf", 0.6972, 0.579, 0.5752]]}, "structure_after_r2scan": {"lattice_angstrom": [[12.272, 0.0, 0.0], [0.0, 12.272, 0.0], [0.0, 0.0, 31.114]], "sites_fractional": [["Ga", 0.9456, 0.9686, 0.4992], ["Ga", 0.2923, 0.2712, 0.4968], ["Ga", 0.9802, 0.4535, 0.4913], ["Ga", 0.275, 0.7898, 0.4975], ["Ga", 0.473, 0.963, 0.4777], ["Ga", 0.7536, 0.2768, 0.4856], ["Ga", 0.5545, 0.5579, 0.4897], ["Ga", 0.7711, 0.7511, 0.491], ["Sb", 0.1408, 0.3705, 0.4442], ["Sb", 0.3785, 0.1294, 0.4427], ["Sb", 0.1173, 0.8836, 0.4507], ["Sb", 0.379, 0.6377, 0.4492], ["Sb", 0.6256, 0.3948, 0.4381], ["Sb", 0.8703, 0.1249, 0.4467], ["Sb", 0.639, 0.8713, 0.4415], ["Sb", 0.8927, 0.6191, 0.445], ["Ga", 0.0052, 0.2472, 0.3964], ["Ga", 0.2429, 0.0001, 0.3964], ["Ga", 0.0083, 0.7541, 0.3962], ["Ga", 0.2571, 0.5062, 0.3961], ["Ga", 0.5036, 0.2554, 0.3936], ["Ga", 0.7536, 0.0056, 0.3933], ["Ga", 0.5009, 0.7498, 0.3945], ["Ga", 0.7604, 0.5102, 0.3926], ["Sb", 0.125, 0.125, 0.3451], ["Sb", 0.375, 0.375, 0.3451], ["Sb", 0.125, 0.625, 0.3451], ["Sb", 0.375, 0.875, 0.3451], ["Sb", 0.625, 0.125, 0.3451], ["Sb", 0.875, 0.375, 0.3451], ["Sb", 0.625, 0.625, 0.3451], ["Sb", 0.875, 0.875, 0.3451], ["Ga", 0.0, 0.0, 0.2958], ["Ga", 0.25, 0.25, 0.2958], ["Ga", 0.0, 0.5, 0.2958], ["Ga", 0.25, 0.75, 0.2958], ["Ga", 0.5, 0.0, 0.2958], ["Ga", 0.75, 0.25, 0.2958], ["Ga", 0.5, 0.5, 0.2958], ["Ga", 0.75, 0.75, 0.2958], ["Sb", 0.125, 0.375, 0.2465], ["Sb", 0.375, 0.125, 0.2465], ["Sb", 0.125, 0.875, 0.2465], ["Sb", 0.375, 0.625, 0.2465], ["Sb", 0.625, 0.375, 0.2465], ["Sb", 0.875, 0.125, 0.2465], ["Sb", 0.625, 0.875, 0.2465], ["Sb", 0.875, 0.625, 0.2465], ["Ga", 0.0, 0.25, 0.1972], ["Ga", 0.25, 0.0, 0.1972], ["Ga", 0.0, 0.75, 0.1972], ["Ga", 0.25, 0.5, 0.1972], ["Ga", 0.5, 0.25, 0.1972], ["Ga", 0.75, 0.0, 0.1972], ["Ga", 0.5, 0.75, 0.1972], ["Ga", 0.75, 0.5, 0.1972], ["Sb", 0.125, 0.125, 0.1479], ["Sb", 0.375, 0.375, 0.1479], ["Sb", 0.125, 0.625, 0.1479], ["Sb", 0.375, 0.875, 0.1479], ["Sb", 0.625, 0.125, 0.1479], ["Sb", 0.875, 0.375, 0.1479], ["Sb", 0.625, 0.625, 0.1479], ["Sb", 0.875, 0.875, 0.1479], ["Ga", 0.9985, 0.9965, 0.0994], ["Ga", 0.2496, 0.2492, 0.0968], ["Ga", 0.0019, 0.4971, 0.0986], ["Ga", 0.2459, 0.7533, 0.098], ["Ga", 0.4961, 0.0003, 0.0963], ["Ga", 0.7515, 0.2488, 0.1018], ["Ga", 0.492, 0.5079, 0.0996], ["Ga", 0.7472, 0.7535, 0.0951], ["Sb", 0.1218, 0.3715, 0.0457], ["Sb", 0.3671, 0.1218, 0.0453], ["Sb", 0.1123, 0.8678, 0.0483], ["Sb", 0.3691, 0.6292, 0.0473], ["Sb", 0.6225, 0.3763, 0.0582], ["Sb", 0.8744, 0.1245, 0.052], ["Sb", 0.6213, 0.8838, 0.0419], ["Sb", 0.8686, 0.6083, 0.0488], ["Ga", 0.9835, 0.2528, 0.9984], ["Ga", 0.2539, 0.9715, 0.0003], ["Ga", 0.0057, 0.7188, 0.0018], ["Ga", 0.2224, 0.5237, 0.9992], ["Ga", 0.5031, 0.2588, 0.0072], ["Ga", 0.7056, 0.0664, 0.0034], ["Ga", 0.5245, 0.7193, 0.0004], ["Ga", 0.7761, 0.4425, 0.006], ["O", 0.9352, 0.5913, 0.8885], ["Hf", 0.8536, 0.0321, 0.9012], ["Hf", 0.9365, 0.1164, 0.6085], ["O", 0.4856, 0.2842, 0.6152], ["O", 0.1994, 0.9956, 0.9453], ["O", 0.2626, 0.3629, 0.6112], ["O", 0.7037, 0.9836, 0.7143], ["Hf", 0.1168, 0.8888, 0.8856], ["O", 0.9691, 0.2399, 0.5644], ["Hf", 0.1033, 0.3262, 0.5822], ["O", 0.7217, 0.5039, 0.7509], ["O", 0.0434, 0.4157, 0.9143], ["O", 0.5557, 0.3864, 0.7895], ["Al", 0.6373, 0.5557, 0.9443], ["Hf", 0.0993, 0.5595, 0.9166], ["O", 0.8444, 0.3283, 0.7755], ["Al", 0.727, 0.7229, 0.6434], ["O", 0.0067, 0.7565, 0.7627], ["O", 0.6768, 0.2043, 0.699], ["Hf", 0.0162, 0.676, 0.82], ["O", 0.0028, 0.9668, 0.6292], ["O", 0.7889, 0.0532, 0.8426], ["Hf", 0.1859, 0.2026, 0.6799], ["Al", 0.3433, 0.258, 0.5835], ["O", 0.9957, 0.957, 0.7154], ["Hf", 0.4211, 0.2575, 0.802], ["O", 0.3874, 0.8906, 0.7958], ["Hf", 0.4808, 0.6808, 0.6616], ["Hf", 0.9732, 0.5966, 0.6182], ["O", 0.6151, 0.6022, 0.9956], ["Hf", 0.1558, 0.1277, 0.9113], ["O", 0.7863, 0.8855, 0.8907], ["O", 0.1869, 0.7728, 0.921], ["O", 0.6254, 0.1922, 0.9815], ["O", 0.6965, 0.6644, 0.9132], ["O", 0.0096, 0.751, 0.5976], ["O", 0.1437, 0.5972, 0.7807], ["Hf", 0.3553, 0.3714, 0.9169], ["O", 0.9897, 0.6371, 0.6838], ["O", 0.8148, 0.8291, 0.6659], ["O", 0.2002, 0.3663, 0.6915], ["Al", 0.24, 0.895, 0.7855], ["O", 0.9296, 0.5396, 0.807], ["Al", 0.9638, 0.4041, 0.7847], ["O", 0.9952, 0.4644, 0.7337], ["O", 0.8017, 0.7254, 0.8329], ["O", 0.9907, 0.7932, 0.8654], ["O", 0.9791, 0.4222, 0.6207], ["O", 0.2729, 0.2155, 0.797], ["O", 0.3384, 0.6546, 0.6276], ["O", 0.8249, 0.9071, 0.7777], ["O", 0.8093, 0.598, 0.6505], ["Hf", 0.3427, 0.8131, 0.9297], ["Hf", 0.8588, 0.5368, 0.7083], ["Hf", 0.8784, 0.8335, 0.7282], ["O", 0.6698, 0.6497, 0.5136], ["O", 0.0835, 0.2, 0.6303], ["O", 0.1401, 0.8056, 0.6714], ["O", 0.2152, 0.2464, 0.5463], ["Hf", 0.2076, 0.7492, 0.6075], ["O", 0.9182, 0.3575, 0.8489], ["O", 0.7023, 0.4165, 0.5904], ["Hf", 0.5054, 0.2256, 0.6767], ["O", 0.9269, 0.7583, 0.9546], ["Hf", 0.7118, 0.634, 0.7919], ["O", 0.0364, 0.2121, 0.945], ["O", 0.576, 0.8474, 0.8622], ["O", 0.3509, 0.1832, 0.6791], ["Hf", 0.2649, 0.5023, 0.6495], ["O", 0.527, 0.0538, 0.657], ["O", 0.6278, 0.7772, 0.7818], ["O", 0.9506, 0.1298, 0.786], ["O", 0.8605, 0.8489, 0.5212], ["O", 0.051, 0.4405, 0.5426], ["Hf", 0.6909, 0.344, 0.7453], ["O", 0.4262, 0.3624, 0.8575], ["O", 0.2527, 0.4942, 0.9385], ["Hf", 0.6713, 0.959, 0.6548], ["O", 0.3063, 0.8795, 0.6161], ["Al", 0.9742, 0.0974, 0.73], ["O", 0.3524, 0.8637, 0.9888], ["O", 0.143, 0.5846, 0.6193], ["O", 0.7966, 0.3787, 0.6936], ["O", 0.4608, 0.1308, 0.8369], ["O", 0.4933, 0.1756, 0.7466], ["O", 0.5458, 0.6372, 0.7223], ["O", 0.3885, 0.8805, 0.5092], ["Hf", 0.8616, 0.3728, 0.5776], ["O", 0.8117, 0.6819, 0.7394], ["O", 0.5459, 0.3689, 0.7073], ["O", 0.0979, 0.1737, 0.7308], ["O", 0.4131, 0.3054, 0.5351], ["O", 0.6022, 0.9861, 0.8008], ["O", 0.3411, 0.1181, 0.5958], ["O", 0.8534, 0.3196, 0.9804], ["Hf", 0.7319, 0.2636, 0.9366], ["Hf", 0.8399, 0.2079, 0.8222], ["Hf", 0.1304, 0.1483, 0.8024], ["O", 0.7141, 0.4359, 0.95], ["Hf", 0.4724, 0.7633, 0.7571], ["O", 0.8583, 0.2091, 0.8942], ["O", 0.5337, 0.524, 0.9056], ["O", 0.6659, 0.2465, 0.532], ["Hf", 0.1746, 0.4392, 0.7484], ["O", 0.8611, 0.5465, 0.5697], ["O", 0.1476, 0.6096, 0.8582], ["Hf", 0.4665, 0.9714, 0.8426], ["O", 0.2693, 0.2413, 0.9165], ["O", 0.2042, 0.0308, 0.6712], ["Hf", 0.2683, 0.6751, 0.8176], ["O", 0.3363, 0.4134, 0.7641], ["O", 0.4495, 0.3422, 0.9636], ["O", 0.7676, 0.0857, 0.9495], ["O", 0.2469, 0.7732, 0.7558], ["O", 0.5685, 0.601, 0.8267], ["Al", 0.8035, 0.2459, 0.6731], ["O", 0.6077, 0.8114, 0.6519], ["O", 0.1005, 0.609, 0.9797], ["O", 0.6985, 0.2018, 0.7874], ["O", 0.1843, 0.8163, 0.8298], ["O", 0.0673, 0.205, 0.8619], ["O", 0.7364, 0.5002, 0.8426], ["Hf", 0.6279, 0.0873, 0.7531], ["O", 0.1722, 0.0099, 0.7739], ["Hf", 0.8916, 0.8679, 0.5906], ["O", 0.9491, 0.0112, 0.5557], ["O", 0.2168, 0.74, 0.5464], ["O", 0.2089, 0.5677, 0.7047], ["O", 0.7694, 0.7457, 0.589], ["O", 0.8163, 0.2383, 0.6177], ["Hf", 0.7246, 0.8884, 0.826], ["O", 0.392, 0.6281, 0.7782], ["Hf", 0.1233, 0.6977, 0.7199], ["O", 0.8535, 0.3763, 0.5096], ["Hf", 0.8459, 0.735, 0.9022], ["Al", 0.0912, 0.9406, 0.6716], ["O", 0.3797, 0.9354, 0.8935], ["O", 0.4317, 0.8063, 0.6996], ["O", 0.4123, 0.5207, 0.6796], ["Al", 0.8714, 0.4913, 0.856], ["O", 0.0062, 0.999, 0.9078], ["O", 0.7892, 0.0017, 0.6134], ["Hf", 0.5372, 0.6928, 0.8797], ["Hf", 0.3534, 0.0163, 0.6411], ["Al", 0.99, 0.2916, 0.8956], ["O", 0.5548, 0.4998, 0.5447], ["O", 0.4836, 0.7302, 0.9418], ["Hf", 0.568, 0.3418, 0.5626], ["O", 0.1771, 0.032, 0.8577], ["O", 0.8997, 0.1472, 0.6862], ["O", 0.093, 0.3438, 0.7899], ["O", 0.6089, 0.6258, 0.6256], ["Hf", 0.4658, 0.4924, 0.7399], ["Hf", 0.5854, 0.434, 0.8535], ["O", 0.3755, 0.7033, 0.8675], ["O", 0.6587, 0.3067, 0.8825], ["Hf", 0.6986, 0.5814, 0.5742]]}, "definitions": "The barrier for holes is the channel's valence edge less the insulator's, and that for electrons is the insulator's conduction edge less the channel's. By our own rule, the glass's valence edge passes over one filled level for every 20 anions, which in oxides usually puts it 0.2 to 0.7 eV under the highest, and with nitrogen can put it further. Its conduction edge passes over up to as many empty levels that are spread over fewer than ten atoms.", "run_times": ["r²SCAN and HSE06 on the channel's crystal in our DFT code (8 atoms): 64 s on 16 vCPUs (AMD EPYC).", "melt, quench and vibrations of the glass with PET-MAD, 6 runs (116 atoms): 1,861 to 2,797 s each on 4 vCPUs (AMD EPYC).", "r²SCAN relaxation of the glass in our DFT code, 6 runs (116 atoms): 190 to 754 s each on 16 vCPUs (AMD EPYC, Intel Xeon).", "levels of the glass in our DFT code, once with HSE06 and twice with dielectric-dependent PBE0, 6 runs (116 atoms): 586 to 992 s each on 16 vCPUs (AMD EPYC, Intel Xeon).", "melt and quench of the insulator on the channel with PET-MAD, 10 runs (245 atoms): 1,078 to 1,524 s each on 16 vCPUs (AMD EPYC).", "r²SCAN relaxation of the stack in our DFT code, 10 runs (245 atoms): 314 to 802 s each on 16 vCPUs (AMD EPYC, Intel Xeon)."]}